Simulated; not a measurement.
{"formula": "Sn2SeS3", "space_group": "Pmn2_1", "property": "one free layer's structure and bands, and the energy to peel it off the crystal", "method": {"name": "r²SCAN+rVV10, with HSE06 for the gap that is marked so", "program": "dft", "known_error": "In our tests its exfoliation energies lay within the wide scatter of measurements for three crystals and 35% under the one measurement for a fourth, the gaps of 11 monolayers were on average a fifth narrower than tunnelling spectra give on a substrate (which itself narrows them), and the ionisation energies of three dichalcogenides were within 0.15 eV of the usual values on a substrate, so that with the narrow gaps their affinities came out 0.4 to 0.6 eV too large, while wide-gap BN's ionisation energy was 1.5 eV too small. Those tests were all without HSE06."}, "notes": ["X lies along the layer's a, and Y along its b.", "The layer is polar, so its ionisation energies and affinities are for its lower face and then its upper one, by the heights in its structure.", "The layer's other figures leave out spin–orbit coupling.", "The shortest contact between the crystal's layers is Se–S.", "The layer was relaxed with about 14 Å of vacuum between its images, keeping its symmetry, and wasn't tested for distortions or unstable vibrations. Its cell is converged to about 0.3% by its stress, with any steps made between relaxations in fixed cells.", "The space group and the ground state are the bulk crystal's, as are the sizes of the errors in the later notes, though their warnings about the method hold for the layer too.", "The remaining notes are on the crystal's structure and ground state.", "The gap in r²SCAN+rVV10 is typically 20 to 30% too narrow, by our tests."], "caution": "Some of these results are doubtful; see the notes after them.", "values": {"exfoliation_energy_meV_per_Å2": 16.1, "exfoliation_energy_meV_per_atom": 64, "layer_band_gap_eV": 1.44, "layer_gap_is_direct": null, "layer_least_direct_gap_eV": 1.52, "layer_least_direct_gap_at": "Γ", "layer_band_gap_hse06_eV": 1.89, "layer_band_gap_with_spin_orbit_eV": 1.43, "layer_ionisation_energy_eV": [6.77, 6.59], "layer_electron_affinity_eV": [5.33, 5.15], "layer_step_in_vacuum_level_eV": 0.18, "layer_magnetic_order": "none", "layer_thickness_between_outermost_nuclei_Å": 3.07, "layer_strain_when_freed_percent": {"least": -0.2, "greatest": -0.1}, "layer_spacing_in_the_crystal_Å": 6.07, "shortest_contact_between_layers_Å": 3.69}, "structure": {"free_layer": {"layer_group_in_its_standard_setting": "pm11", "cell": {"a": 3.697, "b": 6.396, "gamma": 90.0}, "columns": ["element", "x", "y", "height_Å"], "atoms": [["Sn", 0.5, 0.5861, -0.079], ["Sn", 0.0, 0.0831, -0.076], ["Se", 0.0, 0.4182, 1.537], ["S", 0.0, 0.7511, -1.537], ["S", 0.5, 0.2518, -1.529], ["S", 0.5, 0.9172, 1.371]], "relaxed_in": "r²SCAN+rVV10"}, "bulk_crystal": {"cell": {"a": 3.703, "b": 6.406, "c": 12.147}, "sites": [["Sn", "2a", 0, 0.0821, 0], ["Sn", "2a", 0, 0.4149, 0.4991], ["Se", "2a", 0, 0.4177, 0.1318], ["S", "2a", 0, 0.0842, 0.6188], ["S", "2a", 0, 0.7508, 0.8792], ["S", "2a", 0, 0.7502, 0.3798]], "relaxed_in": "r²SCAN+rVV10", "starting_structure": "a calculated one from the Open Quantum Materials Database"}}, "ground_state": {"method": "r²SCAN+rVV10", "program": "dft", "energy_above_hull_meV_per_atom": 7, "magnetic_order": "none"}, "notes_on_the_results": {"notes": ["The layer's gap comes out indirect, with its valence top at a point 0.5 of the way from Γ to Y and its conduction bottom at S, but by under 0.1 eV, too little for the method to settle.", "In HSE06, by the DFT code, at the same positions and without spin–orbit coupling or a dipole correction, the layer's gap is 1.89 eV, direct or nearly so. The crystal's gap in HSE06 is 1.62 eV.", "In the DFT code's r²SCAN+rVV10, with no dipole correction, the layer's gap is 1.43 eV with spin–orbit coupling and 1.44 eV without."]}, "run_times": {"this_property": ["r²SCAN+rVV10 single point, 9 runs: from 8 s (6 atoms, 16 k-points, cell with vacuum) to 40 s (12 atoms, 72 k-points) on 4 vCPUs (AMD EPYC), summing to 3.2 min.", "r²SCAN+rVV10 single point (12 atoms, 72 k-points): 10 s on 16 vCPUs (AMD EPYC).", "r²SCAN+rVV10 relaxation in a fixed cell, 4 runs (6 atoms, 24 k-points, cell with vacuum): from 13 s to 21 s (both of those: 4 steps) on 4 vCPUs (AMD EPYC), summing to 65 s.", "r²SCAN+rVV10 single point with band energies, 2 runs (6 atoms, 24 k-points, bands at 69 k-points, cell with vacuum): 11 to 15 s each on 16 vCPUs (AMD EPYC).", "r²SCAN+rVV10 single point with band energies, 2 runs (6 atoms, 24 k-points, bands at 52 k-points, cell with vacuum): 28 to 39 s each on 4 vCPUs (AMD EPYC).", "HSE06 single point with band energies (6 atoms, 70 k-points, bands at 5 k-points): 25 s on 32 vCPUs (AMD EPYC).", "HSE06 single point with band energies (12 atoms, 64 k-points, bands at 2 k-points): 39 s on 16 vCPUs (AMD EPYC).", "r²SCAN+rVV10+SOC single point with band energies (6 atoms, 16 k-points, bands at 13 k-points, cell with vacuum): 14 s on 16 vCPUs (AMD EPYC).", "Together these used 59 vCPU-minutes."]}}